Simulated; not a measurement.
{"title": "Diffusion of C through Ta₄N₅, as an interstitial", "series": ["C in conducting nitrides, between the sites", "Light impurities in Ta₄N₅, between the sites"], "method": "Plane-wave PAW DFT in VASP 6.6.1, in a neutral periodic cell of the ideal crystal, of fixed size, with no spin–orbit coupling. The supercells have no spin, though PBEsol tested the guest's main structures for a moment. The learned potentials PET-MAD-S 1.6 and PET-OMat-S 1.0 proposed structures and shaped the optimiser's steps, and give none of the values. r²SCAN relaxed them with quicker settings: a coarse 2×2×2 k-mesh, a smearing of 0.2 eV, a cutoff of 400 eV, and softer PAW datasets, some with fewer semicore shells. Those also gave the guest's force constants, by central differences with the host held still. Its final energies are single points at 500 eV, with the recommended or harder datasets, on a 5×5×5 mesh in the coarse mesh's density (Harris's energy), extrapolated from a smearing of 0.1 eV to none. For those each structure was given any symmetry that it had within 0.1 Å, and stretched to those datasets' lattice, which was relaxed at 800 eV. r²SCAN+rVV10, PBEsol and RPBE gave single points at those structures on the coarse mesh, stretched to each one's own lattice (for r²SCAN+rVV10 only to first order, by the pressure), and take r²SCAN's correction for the mesh and its force constants. Each relaxed its own gases and elements.", "search": "Between them the potentials found 70 forms and tried 258 paths. r²SCAN's runs on those that could matter numbered 93 for single points, 1 for relaxations and 12 for searches for saddles. Each new saddle that converged was followed down to its ends. Twenty random cases were searched again, harder and from another seed but with the same potentials. They gave no path that was over 0.02 eV (1%) lower. The guest may push out a host atom that stays near, but the crystal has no other defect. In a real film, grain boundaries are often much faster than the lattice.", "definitions": "A migration barrier is the highest saddle of the lowest path found on which the guest can travel without end in those directions, over its lowest form. Directions are on the conventional cell's three axes. The diffusivity is a lone interstitial's, from harmonic transition-state theory for each hop found, summed over the crystal's network of them. It counts only the guest's own vibrations, and leaves out the host's, tunnelling, recrossing, expansion, melting and changes of phase. The theory fails where a barrier is under a few kT, and an error of 0.1 eV is 0.75 decades at 400 °C. The activation energy and D₀ are those of the tangent to ln D against 1/kT. The permeability is the interstitials' steady flux times a film's thickness, with 1 bar of each named gas on one side and no guest on the other. It assumes a dilute solution, surfaces in equilibrium with the gases, and that no compound of the guest forms, so under a reactive gas it's only a coefficient, to be scaled down to the guest's real activity. A relaxation volume is the defect's swelling of the crystal at a fixed shape: the rise in the cell's pressure times its volume, over the bulk modulus for an even scaling of the perfect crystal. A free crystal's can differ much where the crystal is anisotropic or its atoms shift under pressure, and a small one even in sign. The strain energy is roughly what the even swelling would release, and hasn't been taken off.", "known_errors": "The main method was set against measurements of B, C, N or O in compounds: 1 of its activation energies was off by 8% (0.17 eV too high). That had too few cases for a verdict. Any other quantity here is unchecked. In tests, a still finer mesh moved barriers by up to 0.04 eV (3%) in eight cases, harder datasets at 600 eV by up to 0.01 eV (1%) in six, and a self-consistent density by as much in five. The fine mesh's own correction can be 0.2 eV (about 10%), so the path that the coarse one chose may not be quite the lowest. The cell's size wasn't tested. Relaxation volumes come from the coarse mesh, and were up to 12% off for five interstitials, and probably about 20% for copper's vacancy, though one doubtful test gave 50%. A hop that seemed to lie well under the highest had only one single point, which can miss its top.", "host": {"name": "Ta₄N₅", "structure": "rock salt with ordered vacancies on a fifth of the metal sites", "space_group": "I4/m (87)", "r²SCAN lattice constants, Å": [6.871, 6.871, 4.273], "r²SCAN bulk modulus, under a uniform stretch with no relaxation, GPa": 336, "supercell": "135 sites, about 13 Å or more from their images", "formation energy, eV per atom": {"r²SCAN": -1.24, "r²SCAN+rVV10": -1.31, "PBEsol": -1.26, "RPBE": -0.89}, "r²SCAN mean Bader charges, e": {"Ta": 2.13, "N": -1.7}}, "traps": "In r²SCAN, the N vacancy binds this guest by 4.56 eV. With vacancies in equilibrium, r²SCAN has at most about 10^-14 of the guests as interstitials at 400 °C. So a measured diffusivity would be that much lower, unless the guest moves faster with vacancies, which wasn't calculated. Such traps lower the effective diffusivity, but not the steady permeation by interstitials.", "values": {"migration barrier along [0 0 1], eV": {"static": {"r²SCAN": 3.08, "r²SCAN+rVV10": 3.12, "PBEsol": 2.92, "RPBE": 2.82}, "with zero-point energies": {"r²SCAN": 3.03, "r²SCAN+rVV10": 3.07, "PBEsol": 2.87, "RPBE": 2.77}}, "migration barrier in all three dimensions, eV": {"static": {"r²SCAN": 4.06, "r²SCAN+rVV10": 4.2, "PBEsol": 3.82, "RPBE": 3.6}, "with zero-point energies": {"r²SCAN": 4.03, "r²SCAN+rVV10": 4.16, "PBEsol": 3.79, "RPBE": 3.57}}, "agreement": "r²SCAN, r²SCAN+rVV10, PBEsol and RPBE put the lowest static barrier from 2.82 to 3.12 eV, a spread of 10% of r²SCAN's value.", "diffusivity in the fastest direction": {"direction, in r²SCAN at 400 °C": "along [0 0 1]", "log₁₀ D, with D in m²/s": {"100 °C": {"r²SCAN": -46.8, "r²SCAN+rVV10": -47.3, "PBEsol": -44.6, "RPBE": -43.2}, "400 °C": {"r²SCAN": -28.4, "r²SCAN+rVV10": -28.7, "PBEsol": -27.1, "RPBE": -26.4}, "800 °C": {"r²SCAN": -19.9, "r²SCAN+rVV10": -20.0, "PBEsol": -19.1, "RPBE": -18.6}}, "activation energy at 400 °C, eV": {"r²SCAN": 3.06, "r²SCAN+rVV10": 3.1, "PBEsol": 2.89, "RPBE": 2.79}, "log₁₀ D₀ at 400 °C, with D₀ in m²/s": {"r²SCAN": -5.5, "r²SCAN+rVV10": -5.5, "PBEsol": -5.5, "RPBE": -5.5}}, "diffusivity in the slowest direction": {"direction, in r²SCAN at 400 °C": "within the (0 0 1) plane", "log₁₀ D, with D in m²/s": {"100 °C": {"r²SCAN": -59.9, "r²SCAN+rVV10": -61.7, "PBEsol": -56.6, "RPBE": -53.8}, "400 °C": {"r²SCAN": -35.5, "r²SCAN+rVV10": -36.4, "PBEsol": -33.7, "RPBE": -32.2}, "800 °C": {"r²SCAN": -24.1, "r²SCAN+rVV10": -24.7, "PBEsol": -23.1, "RPBE": -22.1}}, "activation energy at 400 °C, eV": {"r²SCAN": 4.07, "r²SCAN+rVV10": 4.2, "PBEsol": 3.8, "RPBE": 3.59}, "log₁₀ D₀ at 400 °C, with D₀ in m²/s": {"r²SCAN": -5.0, "r²SCAN+rVV10": -5.0, "PBEsol": -5.2, "RPBE": -5.3}}, "log₁₀ of the permeability in the fastest direction, in atoms m⁻¹ s⁻¹": {"under CH₄ and H₂": {"100 °C": {"r²SCAN": -67.4, "r²SCAN+rVV10": -66.1, "PBEsol": -69.8, "RPBE": -67.6}, "400 °C": {"r²SCAN": -25.0, "r²SCAN+rVV10": -24.3, "PBEsol": -26.3, "RPBE": -25.1}, "800 °C": {"r²SCAN": -5.1, "r²SCAN+rVV10": -4.7, "PBEsol": -6.0, "RPBE": -5.2}}}}, "the lowest form, in r²SCAN": {"form": "The guest lies 0.72 Å from the nearest site, which is one of N. Site with no atom of its own within 0.7 Å: N (0.7 Å from the guest). An atom of N (1.5 Å from the guest) lies off the sites, or shares one.", "guest's nearest atoms' distances, Å": {"N": [1.51]}, "guest's Bader charge, e": -0.88, "guest's Bader volume, Å³": 9.7, "quanta of the guest's vibrations, meV": [93, 93, 93], "relaxation volume, Å³": 5.6, "strain energy of the fixed cell, eV": 0.02, "atoms around the guest (x y z from it, Å)": "N 0.00 0.00 -1.51; Ta -0.69 -1.87 -0.71; Ta -1.87 0.69 -0.71; Ta 1.87 -0.69 -0.71; Ta 0.69 1.87 -0.71; N -2.22 0.65 1.42; N -0.65 -2.22 1.42; N 0.65 2.22 1.42; N 2.22 -0.65 1.42; N -2.78 -1.29 -0.72; N 1.29 -2.78 -0.72; N -1.29 2.78 -0.72; N 2.78 1.29 -0.72; Ta -2.74 -1.51 1.46; Ta -1.51 2.74 1.46; Ta 1.51 -2.74 1.46; Ta 2.74 1.51 1.46; N 0.00 0.00 3.49"}, "the highest saddle for travel along [0 0 1], in r²SCAN": {"on a hop in which": "the guest moves 0.71 Å", "form": "The guest lies 1.4 Å from the nearest site, which is one of N.", "guest's nearest atoms' distances, Å": {"N": [1.37]}, "guest's Bader charge, e": -0.25, "guest's Bader volume, Å³": 8.7, "quanta of the guest's vibrations across the path, meV": [71, 110], "relaxation volume, Å³": 8.7, "strain energy of the fixed cell, eV": 0.05, "atoms around the guest (x y z from it, Å)": "N -0.82 1.07 0.24; Ta -1.68 -1.23 0.33; Ta 0.42 -1.39 -1.62; N 0.61 -2.17 0.33; Ta -0.77 1.10 -2.00; N 1.26 0.44 -2.13; N -1.67 -0.93 -1.90; N 1.16 0.40 2.44; Ta 0.44 -1.52 2.31; Ta -0.83 1.12 2.49; N 1.79 2.49 0.24; N -1.63 -0.95 2.43; Ta -0.34 3.16 0.28; N 3.25 -0.28 0.24"}, "the highest saddle for travel in all three dimensions, in r²SCAN": {"on a hop in which": "the guest moves 1.38 Å and an atom of N moves 1.32 Å", "form": "The guest lies 1.3 Å from the nearest site, which is one of N.", "guest's nearest atoms' distances, Å": {"N": [1.4, 1.74]}, "guest's Bader charge, e": -0.24, "guest's Bader volume, Å³": 6.7, "quanta of the guest's vibrations across the path, meV": [87, 128], "relaxation volume, Å³": 13.4, "strain energy of the fixed cell, eV": 0.12, "atoms around the guest (x y z from it, Å)": "N -0.77 -0.35 1.11; N -0.02 1.39 -1.05; Ta -0.60 -1.04 -1.55; Ta 0.34 1.60 1.20; Ta 1.48 -1.08 0.99; N 1.55 -1.50 -1.26; N 2.27 0.85 1.14; N -2.49 0.06 -1.14; N -1.88 2.13 1.00; Ta -2.86 0.11 1.05; Ta -1.99 2.25 -1.10; Ta -0.54 -0.72 3.19; N -1.30 -2.84 -1.14; N 0.83 -3.24 0.97"}, "path": {"about": "These hops can be repeated without end, with any steps between forms that differ by under 0.35 Å, which are taken to have no barrier and aren't listed. Energies here are r²SCAN's with the quicker settings, which can be 0.1 eV or more off, over form A, which is the lowest. A form with no energy wasn't fully relaxed in DFT, and its shape may be a learned potential's.", "forms": {"A": {"energy, eV": 0.0, "form": "The guest lies 0.72 Å from the nearest site, which is one of N. Site with no atom of its own within 0.7 Å: N (0.7 Å from the guest). An atom of N (1.5 Å from the guest) lies off the sites, or shares one.", "guest's nearest atoms' distances, Å": {"N": [1.51]}}, "B": {"energy, eV": null, "form": "The guest is on a site of N, 0.56 Å from its centre. Site with no atom of its own within 0.7 Å: N (0.6 Å from the guest). An atom of N (1.2 Å from the guest) lies off the sites, or shares one.", "guest's nearest atoms' distances, Å": {"N": [1.21]}}, "C": {"energy, eV": null, "form": "The guest lies 1.51 Å from the nearest site, which is one of N. Site with no atom of its own within 0.7 Å: N (1.5 Å from the guest). An atom of N (2.2 Å from the guest) lies off the sites, or shares one.", "guest's nearest atoms' distances, Å": {"N": [1.46]}}, "D": {"energy, eV": null, "form": "The guest lies 1.41 Å from the nearest site, which is one of N.", "guest's nearest atoms' distances, Å": {"N": [1.35]}}, "E": {"energy, eV": null, "form": "The guest lies 1.39 Å from the nearest site, which is one of N.", "guest's nearest atoms' distances, Å": {"N": [1.34]}}, "F": {"energy, eV": null, "form": "The guest lies 1.58 Å from the nearest site, which is one of N.", "guest's nearest atoms' distances, Å": {"N": [1.43]}}}, "hops": [{"from": "A", "to": "B", "top, eV": null, "note": "No saddle was shown to join these forms. The path is a learned potential's or a straight one, which DFT checked only by single points."}, {"from": "B", "to": "A", "top, eV": null, "note": "No saddle was shown to join these forms. The path is a learned potential's or a straight one, which DFT checked only by single points."}, {"from": "A", "to": "C", "in which": "the guest moves 0.94 Å", "top, eV": 2.64}, {"from": "C", "to": "D", "in which": "the guest moves 0.52 Å", "top, eV": 2.75}, {"from": "E", "to": "F", "in which": "the guest moves 0.71 Å", "top, eV": 2.93}, {"from": "F", "to": "E", "in which": "the guest moves 0.71 Å", "top, eV": 2.93}, {"from": "D", "to": "C", "in which": "the guest moves 0.52 Å", "top, eV": 2.75}, {"from": "C", "to": "A", "in which": "the guest moves 0.94 Å", "top, eV": 2.64}]}, "run_times": ["a perfect crystal, relaxed in r²SCAN in VASP, 4 runs (1 to 9 atoms): 60 to 4,619 s each on 32 vCPUs (AMD EPYC).", "a perfect crystal, relaxed in PBEsol in VASP, 3 runs (1 to 9 atoms): 49 to 3,890 s each on 32 vCPUs (AMD EPYC, Intel Xeon).", "a perfect crystal, relaxed in RPBE in VASP, 3 runs (1 to 9 atoms): 35 to 4,510 s each on 32 vCPUs (AMD EPYC, Intel Xeon).", "a perfect crystal, relaxed in r²SCAN+rVV10 in VASP, 3 runs (1 to 9 atoms): 68 to 2,811 s each on 32 vCPUs (AMD EPYC).", "a reference gas, relaxed in r²SCAN in VASP, with its vibrations, 3 runs (2 to 5 atoms): 197 to 443 s each on 16 vCPUs (AMD EPYC).", "a reference gas, relaxed in PBEsol in VASP, with its vibrations, 3 runs (2 to 5 atoms): 131 to 223 s each on 16 vCPUs (AMD EPYC).", "a reference gas, relaxed in RPBE in VASP, with its vibrations, 3 runs (2 to 5 atoms): 90 to 269 s each on 16 vCPUs (AMD EPYC, Intel Xeon).", "a reference gas, relaxed in r²SCAN+rVV10 in VASP, with its vibrations, 3 runs (2 to 5 atoms): 550 to 2,214 s each on 16 vCPUs (AMD EPYC).", "single points in r²SCAN and r²SCAN+rVV10 in VASP, with Bader charges by critic2, and r²SCAN's levels on the fine mesh, 8 runs (135 to 136 atoms): 3,514 to 18,680 s each on 32 vCPUs (AMD EPYC).", "a PBEsol single point in VASP, on the coarse mesh, 8 runs (135 to 136 atoms): 1,014 to 1,352 s each on 16 vCPUs (AMD EPYC, Intel Xeon).", "a RPBE single point in VASP, on the coarse mesh, 8 runs (135 to 136 atoms): 1,127 to 1,597 s each on 16 vCPUs (AMD EPYC, Intel Xeon).", "a search for forms and paths with the learned potential PET-MAD-S 1.6, which only proposes structures (136 atoms): 5,375 s on 8 vCPUs (AMD EPYC).", "a search for forms and paths with the learned potential PET-OMat-S 1.0, which only proposes structures (136 atoms): 4,081 s on 8 vCPUs (AMD EPYC).", "the choice of the next runs, with any further paths from the learned potential PET-MAD-S 1.6, 10 runs: 2 to 540 s each on 4 vCPUs (AMD EPYC, Intel Xeon).", "a r²SCAN single point in VASP, to screen a proposed structure, 93 runs (136 atoms): 601 to 1,713 s each on 16 vCPUs (AMD EPYC, Intel Xeon).", "a r²SCAN relaxation in VASP, with the guest's force constants (136 atoms): 4,219 s on 32 vCPUs (AMD EPYC).", "a r²SCAN search for a saddle in VASP, with the guest's force constants and a descent to its ends, 12 runs (136 atoms): 6,223 to 31,079 s each on 32 vCPUs (AMD EPYC, Intel Xeon).", "PBEsol single points in VASP, with and without spin, 2 runs (136 atoms): 2,271 to 2,433 s each on 16 vCPUs (Intel Xeon)."]}